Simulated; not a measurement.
{"title": "A matched pair for the selective deposition of HfO₂: HfCl₄, with no inhibitor, on oxidised Cu and on SiO₂", "precursor": "HfCl₄ [hafnium tetrachloride]", "series": ["Selective deposition: HfCl₄ [hafnium tetrachloride], with no inhibitor, on two surfaces. The first is each member in turn, and the second is amorphous SiO₂ with 4.1 OH per nm²", "Selective deposition: each precursor, with no inhibitor, on two surfaces. The first is Cu₂O(100) with 5.6 bridging OH per nm² (a model of copper's native oxide), and the second is amorphous SiO₂ with 4.1 OH per nm²"], "method": "Plane-wave PAW DFT, on periodic slabs. Learned potentials quenched any glass and proposed the poses and paths, and r²SCAN+rVV10 refined the lowest, so it gives the structures, bond lengths and charges. The other functionals' energies are single points on those structures, with hybrids only where the slab has a gap. A lower pose or path may exist, and only a few sorts of first reaction were searched.", "known_errors": "Such calculations failed our test of whether they predict a measured selectivity. A kinetic rule, which we fixed beforehand, turned their energies into a call of growth on one surface, on the other, or with no selectivity. It was right for 22 of 50 published cases (44%), where always saying “no selectivity” is right for 25. Of the 25 selective cases it got 6 and had 3 backwards, and it called 9 of the other 25 selective. Where all the functionals agreed it was right for 19 of 38. On 24 further cases it got 11, as does that same guess. This tests the slabs, the energies and that rule together, and says nothing of any one energy's accuracy. The simpler comparisons of rates that are given here weren't tested themselves, and neither they nor the methods' agreement should be read as a forecast of whether or where a film grows. Each surface is one small, ideal patch, which is taken to stay as it is. A rate is that of the most reactive site that was found, however scarce, so a face with few such sites can seem as reactive as one with many. Steps, grain boundaries, dirt, later reactions, the precursor's decomposition in the gas and the growth of nuclei are left out, so a ratio of first steps' rates isn't a film's selectivity. This method's transition states missed our check against measurements: r²SCAN+rVV10 put 18 of 19, mostly of small molecules on silicon and metals, lower against the gas than experiments do, and was off by 0.38 eV on average (76% of their mean size, or 3.7 decades in a rate at 250 °C), and rev-vdW-DF2 by 0.30 eV (59%). A second check judged r²SCAN+rVV10's mean errors by pass marks that we fixed beforehand. Its measurements are mostly of small molecules, and its desorptions mostly of weakly bound ones, near 200 K. The 55 free-energy barriers to desorption from metals were 22% off, mostly too high, which passes, but is no better than guessing one value for all (rev-vdW-DF2 was 30% off, mostly too low, and misses). Without Au and Ag r²SCAN+rVV10's error is 32%, which would miss. The 31 on bare oxides and graphite were 18% off, which passes (rev-vdW-DF2 was 29% off, and misses). The 20 prefactors of desorption were 1.5 decades off, mostly too high, which only just passes, but is no better than guessing one value for all. The 16 free-energy barriers to a first reaction on metals were 26% off, mostly too low, which misses (rev-vdW-DF2 was 26% off, mostly too low, and misses). The 14 free-energy barriers to a layer's decomposition on metals were 51% off, mostly too high, which misses, and is no better than guessing one value for all (rev-vdW-DF2 was 50% off, and misses). The worst was four times too high, in a perfect layer that left its fragments no free site, and 3 more layers gave no value. The 10 chances that a precursor reacts at a collision were 4.2 decades off, too high in 8, which misses, and is no better than guessing one value for all (rev-vdW-DF2 was 4.0 decades off, too high in 8, and misses). About half of those references are our estimates from the dose that saturates a face, whereas the calculation is for its best site. The 12 chances that H₂ or CH₄ reacts at a collision with a metal were 1.6 decades off, too high in 12, which passes (rev-vdW-DF2 was 1.0 decades off, too high in 10, and passes). The 43 full layers' densities were 27% off, which misses. On metals the outcome was right for 42 of 43 molecules that react on heating, and 18 of 27 that leave whole, which misses. Another 5 of its slowest cases hadn't ended. No rate was checked for a precursor of Mo, Ru or Hf, on a native oxide, or for any precursor on a layer. The SiO₂ slab isn't in its lowest form. The values here count from the slab as it was prepared, unless they say otherwise.", "definitions": "Energies are electronic ones, in eV, with no zero-point term. A binding energy, a top and a reaction energy count from the surface and the molecule apart, and are negative where they lie lower. A reaction's top is its highest saddle, or what stands in for one, and its products may lie higher still. Its barrier is that top above the whole molecule's bound state, as it's given. No barrier was searched between that state and the gas or a path's start, so the desorption barrier is taken as the binding's size. A reaction's values are those of the site where its path was followed, and its product may lie lower at another. A table of the fastest reaction's rates takes each method's own fastest at each temperature. A star marks what is bound to the surface, and ·H a molecule or ligand that has taken up a hydrogen.", "rates": {"about": "Rates are by transition-state theory, from each named method's energies on r²SCAN+rVV10's structures, with a value for each temperature. The spread is the range of the methods' logarithms. rev-vdW-DF2 and optB88-vdW are close kin, so their agreement shows little. Gases are ideal, with their translation, rigid rotation, symmetry number and spin. Calculated vibrations are r²SCAN+rVV10's harmonic ones, of the whole molecule and of the surface's light atoms that it engages. A small imaginary one counts as real, and any under 50 cm⁻¹ is raised to that. Estimated vibrations come from a rule of ours, which turns a gas's rigid motions into soft vibrations and is fitted to calculated ones, so their prefactors are only typical ones. On 919 calculated states, most of them outside that fit, it misses the free energy's thermal part by 12% on average (about 13-fold in a rate at 280 °C), and by far more with bulky ligands, so it's shifted to match a like calculated state where there is one. Every site is taken to cover 0.2 nm², to match the calculated one, to ignore its neighbours and to trap each molecule that strikes it while it's empty. Desorption follows from that by detailed balance. “At once” marks a constant over kT/h, about 10¹³ s⁻¹, where this theory fails and no spread is given. A reaction's rate is how fast an unreacted site is converted for good, if that were its only reaction. A product can fall back until its by-product leaves, or until a further step uses it up, which is assumed to take a second. Only the time that a site spends unreacted is counted, so a rate can exceed that step's. The rate includes the wait for a molecule, so it can't exceed the collisions, and methods that all reach that limit may still differ on the barrier. Tunnelling, other conformers and a weakly bound molecule's free gliding are left out, so the spread isn't the whole error. These are single steps on an ideal face, and not rates of growth.", "celsius": [150, 250, 350], "pressures_Pa": {"precursor": 10}}, "surfaces": {"oxidised Cu": {"is": "Cu₂O(100) with 5.6 bridging OH per nm² (a model of copper's native oxide)", "note": "A real native oxide is disordered, can have Cu(II) at its top, and has the metal beneath it. This slab has none of those, and no Cu that lacks a bond.", "slab's_band_edges_from_the_vacuum_eV": {"r²SCAN+rVV10": {"highest_filled": -4.15, "lowest_empty": -3.0}, "HSE06-D3(BJ)": {"highest_filled": -4.9, "lowest_empty": -2.5}}}, "SiO₂": {"is": "amorphous SiO₂ with 4.1 OH per nm²", "note": "This is one patch of 1.5 nm² of one glass, whose sites differ from each other and from other patches'. It has strained small rings, and hollows about 5 Å deep.", "slab's_band_edges_from_the_vacuum_eV": {"r²SCAN+rVV10": {"highest_filled": -8.15, "lowest_empty": -1.93}, "HSE06-D3(BJ)": {"highest_filled": -9.09, "lowest_empty": -1.75}}}}, "precursor_on_the_clean_surfaces": {"oxidised Cu": {"cell": "1.43 nm², 120 atoms before the gas, 1×1 k-points and 540 eV", "whole_molecule": {"held_by": "2 bonds between its Hf and the face's O and 2 hydrogen bonds between its Cl and the face's H", "shortest_distances_Å": {"its Hf to the face's O": 2.3, "its Cl to the face's H": 2.31}, "its_most_stretched_bond": "Hf–Cl, by 6%", "bader_charge_of_the_bound_molecule_e": -0.11, "binding_energy_eV": {"r²SCAN+rVV10": -1.81, "rev-vdW-DF2": -1.35, "optB88-vdW": -1.54, "HSE06-D3(BJ)": -1.92, "spread": "0.57 eV (31%)"}, "vibrations": "calculated", "desorption": {"log10_prefactor_per_second_at_250_C": 17.1, "log10_rate_constant_per_second": {"r²SCAN+rVV10": [-3.2, 0.7, 3.3], "rev-vdW-DF2": [2.3, 5.2, 7.1], "optB88-vdW": [0.0, 3.3, 5.5], "HSE06-D3(BJ)": [-4.5, -0.3, 2.5], "spread": [6.8, 5.5, 4.6]}}}, "fastest_reaction_by_r²SCAN+rVV10_at_250_C": {"equation": "O–H* + HfCl₄ → O–HfCl₃* + HCl", "sort": "exchange of its Cl with the face's O–H", "lengths_at_its_top_Å": {"O–H, parting": 1.74, "H–Cl, forming": 1.33, "Hf–O, forming": 2.01}, "barrier_eV": {"r²SCAN+rVV10": 0.89, "rev-vdW-DF2": 0.83, "optB88-vdW": 0.86, "HSE06-D3(BJ)": 1.0, "spread": "0.17 eV (19%)"}, "reaction_energy_with_the_by_product_in_the_gas_eV": {"r²SCAN+rVV10": -0.87, "rev-vdW-DF2": -0.58, "optB88-vdW": -0.71, "HSE06-D3(BJ)": -0.97, "spread": "0.39 eV (45%)"}, "desorption_barrier_of_the_by_product_eV": "The products lie under 0.1 eV higher apart than where the path ended, which may be a strained state.", "vibrations": "calculated and estimated", "log10_prefactor_per_second_at_250_C": 13.2}, "log10_rate_of_the_fastest_reaction_per_site_per_second": {"r²SCAN+rVV10": [3.3, 4.1, 4.1], "rev-vdW-DF2": [3.8, 4.0, 3.7], "optB88-vdW": [3.6, 4.1, 4.0], "HSE06-D3(BJ)": [3.9, 3.9, 4.1], "spread": [0.6, 0.2, 0.4]}, "other_reactions": [{"equation": "HfCl₄ → HfCl₃* + Cl*, with one of the face's OH pulled off it and onto the Hf", "r²SCAN+rVV10": {"reaction_energy_eV": -2.0}, "notes_on_the_results": {"doubts": ["At 250 °C its product mostly falls back.", "A path with a saddle 0.17 eV lower was passed over, for its poorer product or its other stages."]}}]}, "SiO₂": {"cell": "1.45 nm², 101 atoms before the gas, 1×1 k-points and 540 eV", "whole_molecule": {"held_by": "2 bonds between its Hf and the face's O and 2 hydrogen bonds between its Cl and the face's H", "shortest_distances_Å": {"its Hf to the face's O": 2.32, "its Cl to the face's H": 2.36}, "its_most_stretched_bond": "Hf–Cl, by 6%", "bader_charge_of_the_bound_molecule_e": -0.04, "binding_energy_eV": {"r²SCAN+rVV10": -1.32, "rev-vdW-DF2": -1.03, "optB88-vdW": -1.28, "HSE06-D3(BJ)": -1.36, "ωB97M-V": -1.44, "spread": "0.41 eV (31%)"}, "vibrations": "calculated", "desorption": {"log10_prefactor_per_second_at_250_C": 17.4, "log10_rate_constant_per_second": {"r²SCAN+rVV10": [3.0, 5.7, 7.6], "rev-vdW-DF2": [6.4, 8.5, 9.9], "optB88-vdW": [3.5, 6.2, 8.0], "HSE06-D3(BJ)": [2.5, 5.4, 7.3], "ωB97M-V": [1.6, 4.6, 6.7], "spread": [4.8, 3.9, 3.2]}}}, "fastest_reaction_by_r²SCAN+rVV10_at_250_C": {"equation": "O–H* + HfCl₄ → O–HfCl₃* + HCl", "sort": "exchange of its Cl with the face's O–H", "lengths_at_its_top_Å": {"O–H, parting": 1.39, "H–Cl, forming": 1.43, "Hf–O, forming": 2.1}, "barrier_eV": {"r²SCAN+rVV10": 0.59, "rev-vdW-DF2": 0.57, "optB88-vdW": 0.59, "HSE06-D3(BJ)": 0.63, "ωB97M-V": 0.72, "spread": "0.15 eV (25%)"}, "reaction_energy_with_the_by_product_in_the_gas_eV": {"r²SCAN+rVV10": -0.56, "rev-vdW-DF2": -0.43, "optB88-vdW": -0.59, "HSE06-D3(BJ)": -0.66, "ωB97M-V": -0.67, "spread": "0.24 eV (43%)"}, "desorption_barrier_of_the_by_product_eV": {"r²SCAN+rVV10": 0.5, "rev-vdW-DF2": 0.4, "optB88-vdW": 0.49, "HSE06-D3(BJ)": 0.43, "ωB97M-V": 0.49, "spread": "0.10 eV (20%)"}, "vibrations": "calculated", "log10_prefactor_per_second_at_250_C": 12.5}, "log10_rate_of_the_fastest_reaction_per_site_per_second": {"r²SCAN+rVV10": [4.2, 4.1, 4.0], "rev-vdW-DF2": [4.1, 3.7, 3.1], "optB88-vdW": [4.2, 4.1, 4.0], "HSE06-D3(BJ)": [4.2, 4.1, 4.0], "ωB97M-V": [4.1, 4.1, 4.0], "spread": [0.1, 0.4, 0.9]}}}, "comparison": {"about": "These are calculated steps on ideal slabs, and no forecast of whether or where a film grows, even where the methods agree. A rule that we built on such steps called 22 of 50 published cases of selective deposition rightly (44%), where always saying “no selectivity” gets 25. What follows comes from the same states as the rates above. The precursor's uptake is how often an empty site gains it for at least a second. Where the bound molecule stays that long, every collision is assumed to count, less any that a calculated saddle before that state turns back. Otherwise it's the collisions times the chance of its likeliest reaction that leaves its central atom there. It has a range where a product can fall back or carry that atom off, or where the whole molecule, if it ignored its neighbours, would fill most sites but leaves within a second, as the further step that uses that state up takes a second or no time. Where r²SCAN+rVV10 has a by-product leave within that second, its calculated exit is the further step, and gives no range.", "log10_of_the_precursor's_uptake_on_oxidised Cu_over_that_on_SiO₂": {"r²SCAN+rVV10": [0.0, 0.0, 0.0], "rev-vdW-DF2": [0.0, 0.3, 0.7], "optB88-vdW": [0.0, 0.0, 0.0], "HSE06-D3(BJ)": [0.0, 0.0, 0.0], "spread": [0.0, 0.3, 0.7]}, "at_250_C": "By r²SCAN+rVV10, on oxidised Cu the precursor is taken up by reacting (O–H* + HfCl₄ → O–HfCl₃* + HCl), at about 10^4 s⁻¹. On SiO₂ the precursor is taken up by reacting (O–H* + HfCl₄ → O–HfCl₃* + HCl), at about 10^4 s⁻¹. Its calculated uptake is within tenfold on the two by all 4 methods. It's over 1 s⁻¹ on both by all 4 methods."}, "run_times": {"about": "Measured hours of all the calculations that this pair draws on, most of which other records share. A card is a GPU.", "programs": ["dft", "dft", "PET-MAD-S 1.6.0", "simple-dftd3 1.7"], "r²SCAN+rVV10": {"core_hours": 76.62}, "rev-vdW-DF2": {"core_hours": 4.08}, "optB88-vdW": {"core_hours": 4.01}, "HSE06-D3(BJ)": {"core_hours": 0.13, "card_hours": 0.09}, "ωB97M-V": {"core_hours": 0.2, "card_hours": 0.05}, "searches, and other runs": {"core_hours": 68.17, "card_hours": 0.06}}}